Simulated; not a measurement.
{"formula": "FeCoIrGa", "space_group": "F-43m", "property": "plasma frequency and Fermi velocity", "method": {"name": "r²SCAN", "program": "The DFT code and BoltzTraP2 26.3.1", "known_error": "In our tests on 28 metals, its plasma frequencies missed the measured ones by 13% in the median and were mostly too high, most of all in the magnets Fe and FeSn, at 1.7 and 2.6 times the measured."}, "notes": ["BoltzTraP2 interpolated the bands from 145 irreducible k-points. The sums over the Fermi surface are at 300 K, without spin–orbit coupling. The plasma frequency is Drude's, unscreened. All electrons are taken to have one mean free path λ, which isn't calculated. Correlations that make electrons heavier are left out.", "These are the figures of the magnetic order that is given, and can change much with that order.", "The remaining notes are on the crystal's structure and ground state.", "r²SCAN can give a metal moments that are too large, or that the real one lacks, and can choose the wrong order."], "structure": {"cell": {"a": 5.894}, "sites": [["Fe", "4a", 0, 0, 0], ["Co", "4c", 0.25, 0.25, 0.25], ["Ir", "4d", 0.75, 0.75, 0.75], ["Ga", "4b", 0.5, 0.5, 0.5]], "relaxed_in": "r²SCAN", "starting_structure": "a calculated one from the Open Quantum Materials Database"}, "values": {"plasma_frequency_eV": 5.28, "rms_fermi_velocity_1e5_m_per_s": 9.09, "resistivity_times_mean_free_path_1e-16_ohm_m2": 16.8, "spin_polarisation_of_current_percent": 100}, "ground_state": {"method": "r²SCAN", "program": "dft", "energy_above_hull_meV_per_atom": 0, "magnetic_order": "ferromagnetic"}, "notes_on_the_results": {"notes": ["The mean plasma frequency is 5.28 eV for the majority spin and 0.15 eV for the minority spin, which add in squares. In these sums the two spins have 0.16 and 0.01 states per eV and atom, with root-mean-square velocities of 9.26 and 1.35 × 10⁵ m/s. With one relaxation time, the current's spin polarisation is 100%, in favour of the majority spin."]}, "run_times": {"this_property": ["r²SCAN single point with band energies, 3 runs (4 atoms, 16×16×16 k-mesh, spin-polarised): from 22 s (bands at 56 k-points) to 35 s (bands at 320 k-points) on 4 vCPUs (AMD EPYC), summing to 82 s.", "BoltzTraP2, band interpolation and Boltzmann transport, 2 runs (4 atoms): 12 s (6 bands, 56 irreducible k-points) and 13 s (7 bands, 145 irreducible k-points) on 4 vCPUs (AMD EPYC).", "Together these used 7.1 vCPU-minutes."]}}